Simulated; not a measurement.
{"material": "amorphous SiO₂/largely crystalline HfO₂ with an oxide layer of 50% Mg and 50% W", "family": "dipole layers between amorphous silica and largely crystalline hafnia", "design": {"dopant": "Mg", "codopant": "W", "share": 50}, "added_cations_1e14_per_cm2": {"Mg": 3.63, "W": 3.63}, "method": "Learned potentials made this structure. NEP89 quenched the two films, and PET-MAD relaxed them, and then, with every mass set to 25 u, melted the middle of the stack at 5000 K, held it at 3200 K for 4.5 ps, cooled it to 1400 K in 9 ps and then to 100 K, and relaxed it. r²SCAN at 500 eV (PAW, Γ point, dipole correction) then relaxed it for up to 12 steps, towards 0.12 eV/Å. Atoms tagged 0 stayed where the potentials put them, and those tagged 2 moved as one body. The undoped stacks' and crystalline oxides' values were calculated beforehand in the DFT code, with the same PAW files. A threshold shift is the vacuum step of a blank, which is the same stack with a layer of HfO₂, less this stack's.", "check_against_measurements": "This method missed its check: for six elements, differences between mean shifts were 0.32 V off, where 0.25 was allowed and predicting no change gives 0.44. That supports a large change's direction, and not its size. The other quantities are unchecked. No measured shift was compared for W.", "limits": "There is no silicon channel, gate metal or fixed charge, and the layer was put at the interface by hand. The potentials have no explicit long-range electrostatics. PET-MAD's energies favour large dipoles more than r²SCAN's do, so it probably exaggerates differences between layers. The slab's free faces can set its gap. The melt's height is fixed by an assumed volume for each oxide, which the added thickness mostly repeats.", "note": "This is one small glass. Its step scatters from glass to glass by 0.6 to 1.2 V, depending on the layer, so only the mean of many is a prediction. A state's shares are as the DFT code divides it among the atoms, and another division would give other shares.", "zero_of_the_shifts": "The blank only adds HfO₂ to HfO₂, which should shift nothing, yet its vacuum step lies 0.26 ± 0.05 V from that of the stack with no layer, for an unknown cause. So the zero of these shifts is unsure by about that much, and those from the blank were mostly more negative than the measured ones. This layer's mean shift is negative from the blank and positive from the stack with no layer, so the calculation doesn't show which way it moves a threshold.", "threshold_shift_of_all_cells_V": {"mean": -0.218, "standard_error": 0.084, "cells": 128, "mean_from_the_stack_with_no_layer": 0.047}, "r2SCAN": {"vacuum_step_hafnia_less_silica_eV": -3.106, "slab_gap_eV": 2.778, "highest_filled_state_shares": {"O": 0.95, "Si": 0.04, "Hf": 0.0, "Mg": 0.01, "W": 0.0}, "lowest_empty_state_shares": {"O": 0.4, "Si": 0.0, "Hf": 0.5, "Mg": 0.0, "W": 0.09}, "threshold_shift_V": 1.717, "largest_force_left_eV_per_angstrom": 0.1, "dopants": {"Mg": {"effective_coordination_number": 3.87, "oxygen_bond_angstrom": 2.014, "share_of_its_oxygens_on_Si": 0.4, "share_of_its_oxygens_on_Hf": 0.2}, "W": {"effective_coordination_number": 4.12, "oxygen_bond_angstrom": 1.795, "share_of_its_oxygens_on_Si": 0.18, "share_of_its_oxygens_on_Hf": 0.41}}, "Si_O_Si_bridges": 45, "oxygens_on_one_Si": 7, "O_O_bonds": 0}, "structure_from_the_learned_potentials": {"cell_angstrom": [10.5, 10.5, 29.0], "elements": "O O O Si O O Si Si O O O O O O Si O O Si Si O O O Si O O Si Si Si Si O O O Si Si O O O O O O O O O Si O Si O O O O O O Si Si Si O Si O Si O Si O O Si O Si Si O O O O O O O Hf O O O Hf O O O Hf O O O O Hf Hf Hf O Hf Hf Hf O Hf Hf O Hf O Hf Hf O O O Hf Hf O O O O O Hf O O O Hf O O O Hf Hf O Hf O Hf Hf O O O O O O O O O Hf O O O O O O O Mg O O W Mg O O O O Mg W O O O O W O O W O O O O Mg", "tags": "001010111011001110000110000011110101011110001100110011000111111100001100212122211211121222112121112111212212211112122212222121111112221122221212111111111111111111111111", "positions_angstrom": [[1.993, 1.491, 8.675], [4.124, 2.274, 7.278], [1.977, 9.351, 11.967], [9.264, 4.665, 5.754], [8.651, 8.687, 9.67], [5.684, 2.677, 5.247], [5.102, 9.554, 9.242], [3.002, 3.393, 12.119], [8.286, 0.779, 10.066], [8.797, 4.752, 7.309], [6.712, 7.227, 11.941], [0.932, 5.717, 9.418], [2.145, 7.383, 7.738], [10.11, 0.345, 8.431], [5.023, 4.096, 10.139], [9.992, 8.658, 12.331], [3.717, 3.75, 9.232], [0.971, 0.713, 7.668], [4.201, 2.12, 5.673], [4.209, 0.537, 5.31], [8.827, 8.846, 5.764], [4.515, 3.131, 11.444], [8.754, 10.157, 9.0], [0.707, 1.694, 6.385], [6.186, 9.282, 5.743], [2.077, 8.446, 6.506], [9.853, 7.606, 6.074], [4.667, 9.713, 6.131], [7.006, 0.397, 10.999], [4.06, 7.63, 12.175], [8.057, 6.303, 10.221], [6.372, 4.063, 9.185], [0.854, 7.152, 8.703], [8.589, 4.881, 10.826], [7.365, 2.613, 7.378], [1.9, 4.09, 11.173], [4.688, 10.034, 7.72], [3.744, 9.203, 10.052], [1.411, 6.737, 11.845], [0.778, 8.268, 9.89], [4.49, 10.199, 12.436], [10.065, 7.369, 7.7], [2.804, 2.816, 5.1], [7.881, 3.848, 8.295], [5.757, 0.366, 9.966], [8.194, 2.535, 12.61], [1.689, 9.894, 7.11], [1.978, 3.761, 7.376], [10.007, 5.085, 11.555], [4.97, 5.552, 10.864], [3.549, 8.567, 5.83], [7.71, 10.076, 7.767], [3.622, 9.129, 11.685], [0.983, 5.406, 11.02], [2.926, 2.761, 8.245], [8.186, 3.61, 5.081], [1.425, 3.113, 5.991], [6.103, 8.261, 9.467], [7.389, 7.897, 10.479], [7.298, 9.42, 11.596], [5.257, 6.551, 12.123], [7.787, 3.991, 11.968], [6.955, 1.52, 12.167], [0.801, 8.235, 11.542], [9.304, 6.249, 5.337], [7.235, 2.443, 5.755], [7.643, 9.903, 6.156], [7.726, 0.898, 5.465], [8.836, 3.818, 9.592], [2.494, 1.959, 12.687], [0.268, 4.088, 5.421], [0.856, 7.983, 5.522], [8.401, 4.91, 23.867], [7.049, 7.19, 17.718], [1.857, 3.157, 23.491], [1.448, 3.386, 18.202], [8.399, 1.411, 23.862], [0.386, 10.158, 22.105], [9.772, 8.408, 22.392], [9.215, 1.439, 16.606], [7.832, 2.646, 14.281], [0.384, 3.16, 22.103], [5.596, 8.468, 18.644], [7.022, 1.363, 20.004], [9.42, 4.947, 20.336], [3.109, 10.165, 21.907], [4.277, 8.408, 20.271], [1.858, 10.158, 23.493], [1.858, 6.657, 23.486], [7.109, 6.658, 23.494], [6.648, 3.11, 18.28], [2.873, 3.143, 19.791], [4.524, 8.41, 22.389], [2.997, 10.177, 19.832], [3.152, 8.41, 23.859], [8.3, 10.157, 19.774], [8.12, 6.717, 19.844], [9.446, 3.354, 18.384], [7.105, 3.158, 23.491], [4.323, 10.117, 18.287], [8.023, 3.221, 19.799], [0.278, 4.961, 18.793], [0.709, 1.409, 23.919], [4.795, 2.818, 14.58], [3.152, 4.908, 23.857], [9.772, 1.408, 22.391], [0.056, 1.64, 18.32], [5.961, 8.412, 23.919], [5.634, 3.157, 22.101], [6.902, 10.076, 18.255], [9.533, 8.38, 20.188], [1.754, 1.244, 19.513], [5.686, 1.31, 18.472], [3.11, 6.66, 21.903], [3.506, 0.189, 15.109], [5.636, 6.66, 22.104], [4.519, 1.408, 22.391], [0.711, 4.911, 23.917], [1.512, 1.444, 16.634], [8.36, 10.159, 21.908], [7.107, 10.158, 23.491], [9.77, 4.909, 22.392], [8.402, 8.408, 23.865], [5.414, 4.762, 18.239], [0.711, 8.406, 23.917], [2.933, 6.654, 19.728], [0.265, 8.258, 18.304], [6.279, 1.286, 16.386], [1.511, 6.519, 18.246], [4.108, 3.021, 18.093], [3.065, 4.712, 15.857], [8.358, 6.658, 21.908], [0.386, 6.658, 22.097], [5.96, 4.908, 23.916], [4.272, 1.455, 20.216], [1.718, 4.906, 20.2], [4.523, 4.908, 22.387], [5.958, 1.408, 23.917], [3.105, 3.154, 21.904], [3.151, 1.41, 23.867], [4.216, 4.79, 20.082], [8.356, 3.162, 21.907], [9.492, 6.568, 18.372], [5.638, 10.159, 22.098], [2.665, 3.062, 16.711], [7.646, 7.583, 14.782], [3.19, 4.452, 13.328], [7.831, 1.29, 15.498], [4.247, 1.233, 13.424], [9.507, 1.491, 20.173], [9.739, 8.167, 16.458], [9.648, 1.919, 12.501], [5.612, 4.936, 16.237], [0.778, 0.86, 12.56], [8.338, 7.032, 16.294], [0.773, 10.41, 14.354], [9.926, 10.173, 18.432], [8.864, 5.414, 16.031], [5.333, 5.777, 13.594], [4.482, 4.556, 14.75], [6.961, 8.376, 20.108], [1.811, 8.561, 19.676], [1.883, 10.426, 15.699], [7.989, 10.32, 14.582], [1.7, 9.11, 16.908], [6.918, 5.111, 19.647], [4.472, 6.706, 18.353], [8.229, 8.727, 13.196]]}, "structure_after_r2SCAN": {"cell_angstrom": [10.5, 10.5, 29.0], "elements": "O O O Si O O Si Si O O O O O O Si O O Si Si O O O Si O O Si Si Si Si O O O Si Si O O O O O O O O O Si O Si O O O O O O Si Si Si O Si O Si O Si O O Si O Si Si O O O O O O O Hf O O O Hf O O O Hf O O O O Hf Hf Hf O Hf Hf Hf O Hf Hf O Hf O Hf Hf O O O Hf Hf O O O O O Hf O O O Hf O O O Hf Hf O Hf O Hf Hf O O O O O O O O O Hf O O O O O O O Mg O O W Mg O O O O Mg W O O O O W O O W O O O O Mg", "tags": "001010111011001110000110000011110101011110001100110011000111111100001100212122211211121222112121112111212212211112122212222121111112221122221212111111111111111111111111", "positions_angstrom": [[1.993, 1.491, 8.675], [4.124, 2.274, 7.278], [2.039, 9.396, 11.924], [9.264, 4.665, 5.754], [8.691, 8.722, 9.681], [5.684, 2.677, 5.247], [5.131, 9.572, 9.214], [3.058, 3.491, 12.16], [8.274, 0.818, 10.046], [8.797, 4.752, 7.309], [6.769, 7.25, 11.862], [0.939, 5.719, 9.425], [2.145, 7.383, 7.738], [10.11, 0.345, 8.431], [5.043, 4.119, 10.136], [10.076, 8.686, 12.312], [3.726, 3.708, 9.276], [0.971, 0.713, 7.668], [4.201, 2.12, 5.673], [4.209, 0.537, 5.31], [8.827, 8.846, 5.764], [4.585, 3.184, 11.505], [8.753, 10.184, 8.989], [0.707, 1.694, 6.385], [6.186, 9.282, 5.743], [2.077, 8.446, 6.506], [9.853, 7.606, 6.074], [4.667, 9.713, 6.131], [7.008, 0.421, 10.983], [4.121, 7.706, 12.167], [8.096, 6.316, 10.149], [6.39, 4.088, 9.194], [0.854, 7.152, 8.703], [8.632, 4.912, 10.774], [7.365, 2.613, 7.378], [1.939, 4.152, 11.224], [4.688, 10.034, 7.72], [3.773, 9.198, 10.01], [1.471, 6.77, 11.841], [0.808, 8.278, 9.878], [4.546, 10.3, 12.323], [10.065, 7.369, 7.7], [2.804, 2.816, 5.1], [7.881, 3.848, 8.295], [5.768, 0.392, 9.942], [8.269, 2.566, 12.513], [1.689, 9.894, 7.11], [1.978, 3.761, 7.376], [10.028, 5.128, 11.551], [4.962, 5.587, 10.845], [3.549, 8.567, 5.83], [7.71, 10.076, 7.767], [3.675, 9.192, 11.636], [1.009, 5.449, 11.026], [2.926, 2.761, 8.245], [8.186, 3.61, 5.081], [1.425, 3.113, 5.991], [6.141, 8.286, 9.432], [7.431, 7.907, 10.417], [7.32, 9.467, 11.598], [5.304, 6.621, 12.059], [7.822, 4.02, 11.914], [6.971, 1.563, 12.166], [0.874, 8.27, 11.516], [9.304, 6.249, 5.337], [7.235, 2.443, 5.755], [7.643, 9.903, 6.156], [7.726, 0.898, 5.465], [8.863, 3.811, 9.578], [2.591, 2.053, 12.729], [0.268, 4.088, 5.421], [0.856, 7.983, 5.522], [8.889, 5.048, 23.684], [7.517, 7.243, 17.601], [2.344, 3.296, 23.308], [1.939, 3.493, 18.006], [8.886, 1.549, 23.68], [0.873, 10.297, 21.923], [10.259, 8.546, 22.209], [9.552, 1.552, 16.486], [8.026, 2.73, 14.202], [0.871, 3.298, 21.921], [6.078, 8.593, 18.477], [7.52, 1.495, 19.846], [9.932, 5.084, 20.151], [3.596, 10.303, 21.725], [4.763, 8.547, 20.102], [2.345, 10.296, 23.31], [2.345, 6.795, 23.304], [7.596, 6.796, 23.312], [7.129, 3.237, 18.119], [3.337, 3.266, 19.598], [5.011, 8.548, 22.206], [3.462, 10.309, 19.649], [3.639, 8.548, 23.676], [8.79, 10.29, 19.589], [8.604, 6.837, 19.657], [9.927, 3.492, 18.196], [7.592, 3.296, 23.309], [4.8, 10.245, 18.132], [8.517, 3.355, 19.616], [0.779, 5.083, 18.582], [1.196, 1.547, 23.736], [4.723, 2.912, 14.757], [3.639, 5.046, 23.675], [10.259, 1.546, 22.209], [0.522, 1.778, 18.11], [6.448, 8.55, 23.737], [6.121, 3.295, 21.918], [7.388, 10.2, 18.099], [10.016, 8.501, 20.014], [2.234, 1.377, 19.342], [6.146, 1.445, 18.349], [3.598, 6.798, 21.72], [3.853, 0.229, 14.902], [6.124, 6.798, 21.922], [5.006, 1.546, 22.209], [1.198, 5.049, 23.734], [1.939, 1.524, 16.477], [8.847, 10.297, 21.725], [7.594, 10.297, 23.309], [10.257, 5.047, 22.209], [8.889, 8.546, 23.682], [5.89, 4.883, 18.091], [1.198, 8.544, 23.735], [3.408, 6.799, 19.542], [0.736, 8.385, 18.104], [6.588, 1.374, 16.278], [1.987, 6.666, 18.083], [4.586, 3.136, 17.947], [3.33, 4.992, 15.922], [8.846, 6.797, 21.726], [0.874, 6.796, 21.915], [6.447, 5.046, 23.733], [4.755, 1.583, 20.059], [2.205, 5.031, 20.003], [5.01, 5.046, 22.204], [6.445, 1.546, 23.735], [3.592, 3.292, 21.722], [3.638, 1.548, 23.684], [4.701, 4.921, 19.917], [8.843, 3.3, 21.725], [9.968, 6.689, 18.177], [6.125, 10.298, 21.916], [3.197, 3.075, 16.478], [7.986, 7.608, 14.693], [3.305, 4.555, 13.355], [8.143, 1.374, 15.401], [4.504, 1.42, 13.204], [9.997, 1.635, 19.996], [10.134, 8.317, 16.299], [9.711, 1.925, 12.386], [5.954, 5.024, 16.092], [0.905, 0.945, 12.497], [8.799, 7.101, 16.154], [1.03, 10.5, 14.274], [10.42, 10.305, 18.274], [9.404, 5.517, 15.868], [5.439, 5.904, 13.551], [4.631, 4.72, 14.741], [7.444, 8.5, 19.94], [2.289, 8.696, 19.503], [2.25, 10.494, 15.521], [8.259, 10.396, 14.498], [2.151, 9.18, 16.75], [7.412, 5.22, 19.516], [4.944, 6.837, 18.2], [8.351, 8.812, 13.129]]}, "run_times": ["melt and quench of 2 cells with the learned potential PET-MAD, 64 runs (168 atoms): 2,163 to 6,279 s each on 4 vCPUs (AMD EPYC, Intel Xeon).", "r²SCAN relaxation, 128 runs (168 atoms): 108 to 1,215 s each on 16 vCPUs (AMD EPYC, Intel Xeon).", "HSE06 single point, 4 runs (168 atoms): 489 to 774 s each on 16 vCPUs (AMD EPYC)."]}